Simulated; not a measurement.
{"formula": "ZrRhCu", "space_group": "Cmcm", "property": "relaxed structure and formation energy", "method": {"name": "r²SCAN", "program": "dft", "known_error": "On alloys and other crystals with few anions or none in our tests, it missed measured formation enthalpies by 0.05 eV per atom and volumes by 1.5% on average. Its competing phases and elements may have used any of our builds. Put on one zero, their energies agreed within 0.13 meV per atom in nine of ten, but about one magnetic run in fifty ended in another state."}, "notes": ["A learned potential took the relaxation's first steps, and DFT finished it. No distortion of lower symmetry was looked for, except any that an order of spins or orbitals brings, so the crystal may be unstable against one.", "The hull is built from a list of measured and predicted phases of these elements, in the same method. Most of those were relaxed by a learned potential and then loosely by DFT, which in a few left the potential's cell as it was.", "In our tests the cohesive energies of 22 transition metals missed by 0.4 eV per atom on average, and a compound carries its elements' errors in proportion.", "The states at the Fermi level are averaged over about 0.1 eV.", "The formation energy is relative to ω-Zr (lower in r²SCAN than its usual form), fcc Rh and fcc Cu.", "Our list of phases has no other structure of this formula, so none was compared."], "values": {"formation_energy_eV_per_atom": -0.578, "energy_above_hull_meV_per_atom": 10, "cohesive_energy_eV_per_atom": 5.59, "band_gap_eV": 0.0, "states_at_fermi_level_per_eV_per_atom": 0.64, "unenhanced_sommerfeld_coefficient_mJ_per_K2_per_mol_of_atoms": 1.5, "density_g_per_cm3": 8.86, "volume_Å3_per_atom": 16.1, "magnetic_order": "none", "dimensions_of_bonding": 3, "is_polar": false, "nearest_neighbours_Å": {"Cu–Cu": 2.54, "Rh–Cu": 2.62, "Zr–Rh": 2.72}, "neighbours": {"Zr": "5 Rh (4 at 2.72 and 1 at 2.80 Å), 6 Cu (2 at 2.93 and 4 at 3.09 Å) and 4 Zr at 3.38 Å", "Rh": "4 Cu at 2.62 Å, 5 Zr (4 at 2.72 and 1 at 2.80 Å) and 2 Rh at 3.14 Å", "Cu": "2 Cu at 2.54 Å, 4 Rh at 2.62 Å and 6 Zr (2 at 2.93 and 4 at 3.09 Å)"}, "lowest_mixture_of_other_formulas": [{"formula": "ZrRh", "space_group": "Pnma", "share_of_atoms": 0.5, "formation_energy_eV_per_atom": -0.871, "structure_is_from": "the Materials Project"}, {"formula": "ZrRhCu4", "space_group": "F-43m", "share_of_atoms": 0.5, "formation_energy_eV_per_atom": -0.304, "structure_is_from": "Alexandria"}], "energy_above_that_mixture_meV_per_atom": 10}, "structure": {"cell": {"a": 4.198, "b": 9.048, "c": 5.087}, "sites": [["Zr", "4c", 0, 0.2921, 0.25], ["Rh", "4c", 0, 0.6015, 0.25], ["Cu", "4a", 0, 0, 0]], "relaxed_in": "r²SCAN", "before_relaxation": {"source": "a calculated one from the Alexandria database", "space_group": "Cmcm", "cell": {"a": 4.25, "b": 9.106, "c": 5.131}, "sites": [["Zr", "4c", 0, 0.291, 0.25], ["Rh", "4c", 0, 0.6014, 0.25], ["Cu", "4a", 0, 0, 0]]}}, "notes_on_the_results": {"notes": ["The relaxed crystal is itself among the listed phases, one from Alexandria.", "No lower state came from starting with parallel or opposed spins."]}, "run_times": {"relaxation_and_ground_state": ["The learned potential PET-MAD, first guess at the structure, which DFT may not use (6 atoms): 12 s on 4 vCPUs (AMD EPYC).", "r²SCAN single point, 11 runs: from 7 s (6 atoms, 384 k-points, light settings) to 27 s (12 atoms, 160 k-points, spin-polarised, light settings) on 4 vCPUs (AMD EPYC), summing to 2.6 min.", "r²SCAN single point, 2 runs (12 atoms, spin-polarised, light settings): 15 s (210 k-points) and 17 s (192 k-points) on 16 vCPUs (AMD EPYC).", "r²SCAN relaxation, 2 runs (6 atoms): 9 s (480 k-points, 6 steps) and 13 s (960 k-points, 5 steps) on 16 vCPUs (AMD EPYC).", "r²SCAN single point with band energies (6 atoms, 480 k-points, bands at 394 k-points): 8 s on 16 vCPUs (AMD EPYC).", "Together these used 28 vCPU-minutes."]}}